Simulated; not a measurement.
{"formula": "Sc5Pd2Au", "space_group": "I4/mcm", "property": "Mössbauer parameters", "of": {"nucleus": "197Au"}, "method": {"name": "r²SCAN", "program": "dft", "known_error": "Those of linear gold(I) were 11 to 38% too small, and those of square-planar gold(III) up to 1.9 mm/s off, most of all where the measured one is near zero. These runs use the DFT code's usual PAW data, as the ground state did."}, "notes": ["The hyperfine field rests on the calculated magnetic order, leaves out its orbital and dipolar parts, which can be as large, and isn't given as a value. It has hardly been tested at this nucleus, and may be several times off.", "Spin–orbit coupling is left out, which can move the gradients at and beside Au. In our tests it moved some heavy elements' by next to nothing, and Bi's in Bi₂Se₃ by over half.", "The gradients are those of the magnetic state, whose order, uneven filling of the orbitals or slight distortion can give a site a gradient or an asymmetry that the structure's symmetry forbids.", "The line was fitted to shifts from −1.47 to +2.45 mm/s, so one outside that range may be further off."], "caution": "The crystal's structure or ground state is in some doubt; see the notes after the results.", "values": {"sites": {"Au": {"isomer_shift_mm_per_s": null, "quadrupole_splitting_mm_per_s": 1.27, "Vzz_1e21_V_per_m2": 11.9, "asymmetry": 0, "Vzz_axis": "along c (towards a neighbouring Sc)", "contact_hyperfine_field_T": null}}}, "structure": {"cell": {"a": 7.239, "c": 12.362}, "sites": [["Sc", "4c", 0, 0, 0], ["Sc", "16l", 0.1592, 0.6592, 0.1478], ["Pd", "8h", 0.3632, 0.8632, 0], ["Au", "4a", 0, 0, 0.25]], "relaxed_in": "r²SCAN", "starting_structure": "a calculated one from the Alexandria database"}, "ground_state": {"method": "r²SCAN", "program": "dft", "energy_above_hull_meV_per_atom": 58, "magnetic_order": "ferromagnetic", "kind_of_order_is_decided_in_this_method": false}, "notes_on_the_results": {"notes": ["The parameters are for atoms at rest. Velocities are for the γ ray of 77.3 keV. The splitting has the sign of eQVzz, for the ground level's tabulated quadrupole moment Q of +547 mb (Stone, IAEA, INDC(NDS)-0833, 2021).", "At Au the isomer shift comes out as +5.77 mm/s.", "At Au the calculation gives a contact hyperfine field of −10.9 T, counted as positive along the crystal's net spin moment.", "By Löwdin's projections in the DFT code, Au's d orbitals hold 9.57 electrons, and dxy + dx²−y² − (dxz + dyz)/2 − dz² is −0.01, with z along the axis of Vzz. These counts move charge from anions to cations, so they compare only between sites with like neighbours, and to about 0.03 electron. A positive imbalance makes Vzz more positive, but uneven p orbitals, which aren't counted, often outweigh it.", "The isomer shift is against a source in Pt, from the density at the nucleus by a straight line that is fitted to the measured shifts of 12 sites. It misses those by nearly a fifth of their range, so the shift isn't given as a value.", "The remaining notes are on the crystal's structure and ground state.", "The magnetic order is undecided, since the lowest states are too close to rank with confidence. DFT often gives a metal weak moments that the real one lacks, so this one's may not be real."]}, "run_times": {"this_property": ["r²SCAN single point with electric field gradients (16 atoms, 600 k-points, spin-polarised): 2.0 min on 16 vCPUs (Intel Xeon).", "r²SCAN single point with electric field gradients on a coarser k-mesh as a check (16 atoms, 288 k-points, spin-polarised): 5.6 min on 4 vCPUs (Intel Xeon).", "r²SCAN single point (16 atoms, 288 k-points, spin-polarised): 58 s on 16 vCPUs (Intel Xeon).", "Together these used 70 vCPU-minutes."]}}